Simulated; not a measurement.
{"formula": "UFe5Sn", "space_group": "Pnma", "property": "Mössbauer parameters", "of": {"nucleus": "119Sn"}, "method": {"name": "r²SCAN", "program": "dft", "known_error": "In our tests its isomer shifts missed 27 measured ones by 0.12 mm/s on average, and its splittings were typically a quarter off, and too large for tin(II)."}, "notes": ["The parameters are for atoms at rest. Velocities are for the γ ray of 23.87 keV. The splitting has the sign of eQVzz, for the excited level's tabulated quadrupole moment Q of −132 mb (Stone, IAEA, INDC(NDS)-0833, 2021).", "The hyperfine field rests on the calculated magnetic order, leaves out its orbital and dipolar parts, and isn't given as a value. At Sb in Pd₂MnSb it was 15% too large (Phys. Rev. C 13, OSTI 7362589).", "The isomer shift is against CaSnO₃ or SnO₂, from the density at the nucleus by a straight line that is fitted to the measured shifts of 27 sites. How well it ranks similar crystals hasn't been tested.", "Spin–orbit coupling is left out, which can move the gradients at and beside U and Sn. In our tests it moved some heavy elements' by next to nothing, and Bi's in Bi₂Se₃ by over half.", "The gradients are those of the magnetic state, whose order, uneven filling of the orbitals or slight distortion can give a site a gradient or an asymmetry that the structure's symmetry forbids.", "Where the asymmetry is near 1, the signs and Vzz's axis say little.", "The remaining notes are on the crystal's structure and ground state.", "r²SCAN puts the magnetic metals Cr, Fe and Co too low in energy beside many of their compounds, so one that has been made can seem unstable, most of all where that element is among its competing phases.", "A partly filled 5f shell has several states in r²SCAN, and a calculation can end in one that is up to 0.1 eV per atom above the lowest, with another gap and another ranking of the magnetic orders. In our tests, r²SCAN's volumes for metals with moments on uranium ran from 4% too small to 7% too large.", "DFT can miss strong correlation in the 5f bands of uranium, so the real states at the Fermi level may be quite different.", "r²SCAN can give a metal moments that are too large, or that the real one lacks, and can choose the wrong order."], "caution": "The crystal's structure or ground state is in some doubt; see the notes after the results.", "values": {"sites": {"Sn": {"isomer_shift_mm_per_s": 1.52, "quadrupole_splitting_mm_per_s": -0.51, "Vzz_1e21_V_per_m2": 5.58, "asymmetry": 0.85, "Vzz_axis": "along b", "contact_hyperfine_field_T": null}}}, "structure": {"cell": {"a": 8.065, "b": 5.019, "c": 10.62}, "sites": [["U", "4c", 0.2532, 0.25, 0.06], ["Fe", "4c", 0.071, 0.25, 0.6108], ["Fe", "4c", 0.3143, 0.25, 0.7525], ["Fe", "4c", 0.4123, 0.25, 0.5194], ["Fe", "8d", 0.0634, 0.4999, 0.8153], ["Sn", "4c", 0.1401, 0.25, 0.3606]], "relaxed_in": "r²SCAN", "starting_structure": "a calculated one from the Materials Project"}, "ground_state": {"method": "r²SCAN", "program": "dft", "energy_above_hull_meV_per_atom": 55, "magnetic_order": "ferrimagnetic"}, "notes_on_the_results": {"notes": ["At Sn the calculation gives a contact hyperfine field of +35.7 T, counted as positive along the crystal's net spin moment.", "By Löwdin's projections, Sn's valence shell holds 1.36 s and 3.20 p electrons, of which the p orbital along the axis of Vzz holds 1.05 electrons, and the two across it 1.07 each on average. These counts move charge from anions to cations, so they compare only between sites with like neighbours, and to about 0.03 electron. In our tests an imbalance of under 0.2 electron followed the gradient poorly. In a few test crystals an s electron was worth about +3.6 mm/s of shift, and a p electron −0.4.", "The remaining notes are on the crystal's structure and ground state.", "The ground state's moments on uranium are the spins alone, without the orbital moments that spin–orbit coupling brings. The real moments on uranium, and their order, may be quite different, and in many such metals they vanish."]}, "run_times": {"this_property": ["r²SCAN single point with electric field gradients, 2 runs (28 atoms, spin-polarised): 85 s (120 k-points) and 3.8 min (240 k-points) on 16 vCPUs (AMD EPYC).", "r²SCAN single point (28 atoms, 216 k-points, spin-polarised): 2.5 min on 16 vCPUs (AMD EPYC).", "Together these used 2.0 vCPU-hours."]}}